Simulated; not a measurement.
{"formula": "MgZnSnF6", "space_group": "P312", "property": "piezoelectric response", "method": {"name": "r²SCAN, from the Berry phases and stresses of strained cells, the Born charges and the vibrations at Γ, at 0 K", "program": "dft", "known_error": "In our tests of r²SCAN on three crystals like wurtzite, d₃₃ was 2 to 20% from the measured one, and a soft crystal's coefficients, or those whose electrons' and atoms' parts largely cancel, can be much further off."}, "notes": ["The coefficients are the independent ones of one domain, in Voigt's notation, with x along a and y in the plane of a and b. e is for a held strain, and d for a free crystal. Both change sign in the inverted crystal.", "The values leave out spin–orbit coupling.", "The remaining notes are on the crystal's structure and ground state.", "The gap of a halide in r²SCAN is typically 25 to 35% too narrow, by our tests."], "values": {"largest_longitudinal_e_C_per_m2": 0.38, "largest_longitudinal_d_pC_per_N": 10.0, "largest_shear_d_pC_per_N": 21.9, "size_of_hydrostatic_d_pC_per_N": 0.0, "largest_longitudinal_g_mV_m_per_N": 50.7, "largest_thickness_coupling_k2_percent": 0.6, "largest_shear_thickness_coupling_k2_percent": 4.1, "largest_clamped_film_e31f_C_per_m2": 0.69, "largest_harvesting_figure_GPa": 2.5, "e_C_per_m2": {"e14": -0.17, "e22": -0.38}, "d_pC_per_N": {"d14": -12.6, "d22": -10.0}, "elastic_constants_GPa": {"C11": 123, "C12": 69.6, "C13": 60.7, "C33": 81.5, "C44": 32.6, "C15": -11.9}}, "structure": {"cell": {"a": 5.294, "c": 5.104}, "sites": [["Mg", "1a", 0, 0, 0], ["Zn", "1c", "1/3", "2/3", 0], ["Sn", "1f", "2/3", "1/3", 0.5], ["F", "6l", 0.0284, 0.3273, 0.2137]], "relaxed_in": "r²SCAN", "starting_structure": "a calculated one from the Alexandria database"}, "ground_state": {"method": "r²SCAN", "program": "dft", "energy_above_hull_meV_per_atom": 58, "magnetic_order": "none"}, "notes_on_the_results": {"notes": ["The longitudinal e is largest in size along the lattice's [1 −1 0], at −0.38 C/m². Of that, −0.01 comes from the electrons with the atoms held, and −0.37 from the atoms' shifts, to which the vibration at 87 cm⁻¹ (54% Sn and 37% F, by kinetic energy) gives −0.21.", "A plate's most nearly longitudinal thickness vibration has a coupling k² of up to 0.6%, with the plate's normal along the lattice's [1 −1 0]. Along it, the static permittivity with the cell held is 21.2, and the stiffness against stretching is 123 GPa. A shear thickness vibration's k² is up to 4.1%, with the normal along (x, y, z) = (−0.93, 0.00, 0.38). Its motion is along (x, y, z) = (0.00, 1.00, 0.00), with an e of 0.39 C/m² in size and a stiffness at zero field of 19.1 GPa. The static permittivity along that normal is 20.9.", "In a film that its substrate holds in the plane, the transverse coefficient e₃₁,f, which is the charge on its faces for a stretch in the plane, is up to 0.69 C/m² in size, with the film's normal along the lattice's [1 −1 0]. With that normal, e₃₁,f is +0.69 C/m² for a stretch along (x, y, z) = (0.46, 0.80, −0.39), against +0.10 for one across that. Of the +0.69, +0.04 comes from the electrons with the atoms held, and +0.65 from the atoms' shifts, to which the vibration at 87 cm⁻¹ (54% Sn and 37% F, by kinetic energy) gives +0.34. The harvesting figure e₃₁,f²/ε is up to 2.5 GPa, with the normal along the lattice's [1 −1 0], where the film's relative permittivity is 21.4.", "In size, the largest longitudinal d is 10.0 pC/N, along the lattice's [1 −1 0]. The largest voltage coefficient g of a plate with electrodes on its faces, which is d over the free crystal's permittivity, both along its normal, is 50.7 mV m/N, along the lattice's [1 −1 0]. The largest shear coefficient of any cut is 21.9 pC/N in size, with the field along (x, y, z) = (−0.96, 0.00, 0.28), and the shear in a plane that contains the field. The crystal isn't polar, so an equal pressure on all sides gives no polarisation."]}, "run_times": {"this_property": ["r²SCAN DFPT Γ-point phonons, permittivity and Born charges with their ground state (9 atoms, 81 k-points, further k-points of its own for the field's response): 20 s on 16 vCPUs (AMD EPYC).", "r²SCAN single point with Berry-phase polarisation, 5 runs (9 atoms, 5×5×5 k-mesh): 8 to 11 s each on 4 vCPUs (AMD EPYC), summing to 49 s.", "Together these used 8.6 vCPU-minutes."]}}